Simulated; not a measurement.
{"material": "amorphous SiO₂/largely crystalline HfO₂ with an oxide layer of 75% W and 25% Rb", "family": "dipole layers between amorphous silica and largely crystalline hafnia", "design": {"dopant": "W", "codopant": "Rb", "share": 25}, "added_cations_1e14_per_cm2": {"Rb": 1.81, "W": 5.44}, "method": "Learned potentials made this structure. NEP89 quenched the two films, and PET-MAD relaxed them, and then, with every mass set to 25 u, melted the middle of the stack at 5000 K, held it at 3200 K for 4.5 ps, cooled it to 1400 K in 9 ps and then to 100 K, and relaxed it. r²SCAN at 500 eV (PAW, Γ point, dipole correction) then relaxed it for up to 12 steps, towards 0.12 eV/Å. Atoms tagged 0 stayed where the potentials put them, and those tagged 2 moved as one body. The undoped stacks' and crystalline oxides' values were calculated beforehand in the DFT code, with the same PAW files. A threshold shift is the vacuum step of a blank, which is the same stack with a layer of HfO₂, less this stack's.", "check_against_measurements": "This method missed its check: for six elements, differences between mean shifts were 0.32 V off, where 0.25 was allowed and predicting no change gives 0.44. That supports a large change's direction, and not its size. The other quantities are unchecked. No measured shift was compared for Rb. No measured shift was compared for W.", "limits": "There is no silicon channel, gate metal or fixed charge, and the layer was put at the interface by hand. The potentials have no explicit long-range electrostatics. PET-MAD's energies favour large dipoles more than r²SCAN's do, so it probably exaggerates differences between layers. The slab's free faces can set its gap. The melt's height is fixed by an assumed volume for each oxide, which the added thickness mostly repeats.", "note": "This is one small glass. Its step scatters from glass to glass by 0.6 to 1.2 V, depending on the layer, so only the mean of many is a prediction. A state's shares are as the DFT code divides it among the atoms, and another division would give other shares.", "zero_of_the_shifts": "The blank only adds HfO₂ to HfO₂, which should shift nothing, yet its vacuum step lies 0.26 ± 0.05 V from that of the stack with no layer, for an unknown cause. So the zero of these shifts is unsure by about that much, and those from the blank were mostly more negative than the measured ones.", "threshold_shift_of_all_cells_V": {"mean": -0.943, "standard_error": 0.091, "cells": 125, "mean_from_the_stack_with_no_layer": -0.665}, "r2SCAN": {"vacuum_step_hafnia_less_silica_eV": -1.871, "slab_gap_eV": 2.893, "highest_filled_state_shares": {"O": 0.94, "Si": 0.0, "Hf": 0.06, "Rb": 0.0, "W": 0.0}, "lowest_empty_state_shares": {"O": 0.37, "Si": 0.0, "Hf": 0.05, "Rb": 0.0, "W": 0.58}, "threshold_shift_V": -0.128, "largest_force_left_eV_per_angstrom": 0.231, "dopants": {"Rb": {"effective_coordination_number": 5.24, "oxygen_bond_angstrom": 3.033, "share_of_its_oxygens_on_Si": 0.3, "share_of_its_oxygens_on_Hf": 0.2}, "W": {"effective_coordination_number": 4.08, "oxygen_bond_angstrom": 1.802, "share_of_its_oxygens_on_Si": 0.04, "share_of_its_oxygens_on_Hf": 0.48}}, "Si_O_Si_bridges": 48, "oxygens_on_one_Si": 1, "O_O_bonds": 0}, "HSE06_on_that_structure": {"vacuum_step_hafnia_less_silica_eV": -1.999, "slab_gap_eV": 3.992}, "structure_from_the_learned_potentials": {"cell_angstrom": [10.5, 10.5, 30.0], "elements": "O O O O Si O O Si O O O Si O O Si O O Si O O O O O O O O O O Si O Si O Si O O Si O Si O O O O Si O Si O O Si O O Si Si Si O O Si O O O O O Si Si O Si Si O Si Si Si O O O O O O O O O O O Hf Hf O Hf Hf O O O O O O O O O O O O O Hf O Hf O Hf O O O Hf O O O O Hf O O O O O Hf O Hf O Hf Hf Hf Hf Hf Hf Hf Hf O O O Hf Hf O O Hf O O O Hf O Hf Rb O O W O O O O Rb W O O W O O O O W O O W O W O O O O", "tags": "101111010100111100110011010010011000100010010101010101110000000101001001112111112221212111222121222222121211122211112212112111112122122222221112111111111111111111111111111", "positions_angstrom": [[1.259, 1.923, 9.686], [8.316, 8.392, 5.198], [4.742, 4.011, 11.502], [1.257, 0.344, 11.789], [1.368, 1.892, 11.318], [8.763, 4.724, 11.943], [6.318, 6.711, 5.02], [4.331, 2.408, 11.289], [1.421, 1.264, 5.273], [6.538, 0.547, 10.081], [6.534, 1.057, 5.698], [5.37, 5.598, 5.711], [4.447, 9.431, 10.093], [4.391, 5.053, 9.241], [8.524, 8.875, 11.241], [0.115, 2.777, 11.865], [9.181, 1.003, 5.34], [1.27, 0.757, 8.57], [7.769, 10.07, 12.0], [8.058, 2.21, 11.243], [0.269, 9.429, 5.474], [5.67, 9.144, 5.506], [8.122, 7.41, 11.9], [3.286, 7.422, 8.889], [2.613, 5.385, 7.314], [6.63, 5.608, 10.674], [7.86, 4.992, 7.876], [8.038, 2.604, 7.056], [5.04, 5.377, 10.675], [3.978, 0.631, 5.474], [2.709, 4.539, 5.93], [9.082, 6.187, 9.804], [3.626, 8.054, 10.355], [3.137, 3.019, 6.227], [5.168, 0.045, 7.772], [8.206, 8.943, 8.098], [1.122, 9.85, 9.363], [0.126, 0.5, 5.857], [1.202, 4.577, 5.338], [2.591, 0.856, 7.643], [2.792, 2.455, 11.837], [9.595, 8.329, 7.52], [6.825, 8.054, 5.781], [4.379, 6.814, 11.179], [2.78, 1.459, 6.142], [4.249, 1.653, 9.82], [8.992, 4.563, 5.536], [8.131, 5.988, 11.111], [10.44, 6.802, 5.546], [5.462, 1.577, 12.096], [10.389, 5.257, 6.018], [1.073, 9.479, 10.946], [3.793, 6.082, 8.155], [10.146, 8.88, 11.423], [9.469, 3.65, 9.641], [6.994, 1.032, 11.655], [3.939, 5.173, 5.042], [8.042, 10.459, 7.533], [7.034, 8.044, 7.41], [0.086, 0.824, 7.469], [4.993, 6.322, 7.112], [9.786, 8.22, 5.904], [7.77, 4.099, 6.526], [8.153, 8.857, 9.681], [9.235, 4.966, 8.745], [5.107, 0.291, 9.398], [6.305, 4.276, 5.868], [5.329, 0.082, 6.149], [9.216, 3.303, 11.213], [7.97, 1.132, 6.421], [10.423, 5.112, 7.653], [2.259, 8.396, 11.168], [7.395, 1.482, 13.487], [8.612, 8.716, 19.76], [5.855, 7.057, 24.926], [10.348, 3.991, 18.385], [1.191, 6.75, 16.148], [7.288, 3.049, 20.937], [4.625, 0.03, 21.404], [8.535, 1.623, 18.587], [8.618, 1.806, 23.164], [1.898, 8.802, 24.553], [4.484, 0.054, 23.453], [6.38, 1.048, 16.175], [9.732, 3.556, 23.453], [6.535, 5.07, 20.799], [5.896, 5.3, 22.97], [4.689, 9.369, 16.072], [9.979, 3.342, 21.342], [4.327, 6.882, 20.998], [8.297, 7.052, 24.979], [3.046, 0.053, 24.977], [3.369, 5.304, 23.165], [3.56, 9.785, 18.674], [0.605, 7.055, 24.925], [3.131, 4.65, 18.415], [5.855, 3.553, 24.928], [0.648, 8.802, 22.968], [3.046, 3.553, 24.981], [1.897, 5.303, 24.553], [8.297, 0.053, 24.977], [7.15, 8.802, 24.554], [7.012, 6.97, 21.239], [1.898, 1.801, 24.553], [0.682, 9.204, 18.73], [0.646, 5.304, 22.966], [9.806, 0.045, 21.407], [6.909, 8.876, 21.074], [0.721, 6.4, 18.977], [3.369, 1.805, 23.164], [8.62, 8.803, 23.164], [8.617, 5.304, 23.163], [5.279, 10.435, 17.725], [4.753, 3.586, 21.322], [9.987, 7.079, 21.352], [6.695, 5.903, 15.731], [8.296, 3.555, 24.98], [5.896, 1.795, 22.971], [4.167, 3.031, 18.156], [0.645, 1.794, 22.969], [2.847, 5.922, 19.901], [2.958, 7.316, 18.213], [7.148, 1.802, 24.555], [3.654, 8.98, 20.48], [0.366, 8.886, 20.745], [10.191, 5.282, 20.428], [1.494, 2.411, 20.998], [8.822, 1.693, 20.632], [4.483, 3.555, 23.457], [5.655, 1.816, 20.881], [3.046, 7.053, 24.978], [5.897, 8.801, 22.97], [2.908, 2.072, 19.616], [9.734, 0.054, 23.451], [7.149, 5.303, 24.555], [3.369, 8.803, 23.163], [0.606, 3.555, 24.922], [4.484, 7.055, 23.454], [5.856, 0.054, 24.926], [0.605, 0.054, 24.925], [7.187, 9.456, 17.357], [1.948, 0.518, 18.495], [3.557, 1.304, 17.245], [9.734, 7.054, 23.451], [9.642, 7.438, 14.363], [2.046, 7.74, 20.727], [2.915, 8.114, 14.18], [7.83, 1.045, 15.136], [5.589, 1.642, 18.878], [8.556, 9.988, 15.048], [9.494, 7.777, 17.226], [7.01, 6.671, 18.14], [4.124, 5.606, 14.371], [6.611, 4.902, 17.165], [1.73, 4.402, 20.708], [0.708, 1.594, 17.142], [1.288, 7.619, 17.64], [0.305, 1.676, 19.6], [8.076, 3.951, 17.228], [2.915, 0.414, 14.299], [5.267, 3.81, 16.562], [3.077, 9.487, 15.232], [5.741, 4.632, 18.943], [1.972, 10.336, 20.665], [8.036, 8.13, 18.135], [9.102, 2.232, 15.813], [9.753, 2.534, 17.615], [1.795, 9.356, 16.602], [5.742, 9.034, 19.502], [7.271, 0.45, 20.98], [8.358, 5.158, 19.959]]}, "structure_after_r2SCAN": {"cell_angstrom": [10.5, 10.5, 30.0], "elements": "O O O O Si O O Si O O O Si O O Si O O Si O O O O O O O O O O Si O Si O Si O O Si O Si O O O O Si O Si O O Si O O Si Si Si O O Si O O O O O Si Si O Si Si O Si Si Si O O O O O O O O O O O Hf Hf O Hf Hf O O O O O O O O O O O O O Hf O Hf O Hf O O O Hf O O O O Hf O O O O O Hf O Hf O Hf Hf Hf Hf Hf Hf Hf Hf O O O Hf Hf O O Hf O O O Hf O Hf Rb O O W O O O O Rb W O O W O O O O W O O W O W O O O O", "tags": "101111010100111100110011010010011000100010010101010101110000000101001001112111112221212111222121222222121211122211112212112111112122122222221112111111111111111111111111111", "positions_angstrom": [[1.271, 1.927, 9.687], [8.316, 8.392, 5.198], [4.735, 4.009, 11.494], [1.239, 0.348, 11.794], [1.387, 1.888, 11.313], [8.785, 4.722, 11.966], [6.318, 6.711, 5.02], [4.361, 2.406, 11.29], [1.421, 1.264, 5.273], [6.562, 0.59, 10.069], [6.534, 1.057, 5.698], [5.37, 5.598, 5.711], [4.478, 9.445, 10.088], [4.392, 5.057, 9.246], [8.546, 8.826, 11.234], [0.162, 2.816, 11.862], [9.181, 1.003, 5.34], [1.27, 0.757, 8.57], [7.756, 10.019, 11.942], [8.106, 2.178, 11.39], [0.269, 9.429, 5.474], [5.67, 9.144, 5.506], [8.139, 7.373, 11.91], [3.294, 7.431, 8.882], [2.613, 5.385, 7.314], [6.649, 5.558, 10.668], [7.86, 4.992, 7.876], [8.038, 2.604, 7.056], [5.046, 5.385, 10.678], [3.978, 0.631, 5.474], [2.709, 4.539, 5.93], [9.102, 6.177, 9.812], [3.656, 8.067, 10.343], [3.137, 3.019, 6.227], [5.168, 0.045, 7.772], [8.206, 8.943, 8.098], [1.141, 9.856, 9.368], [0.126, 0.5, 5.857], [1.202, 4.577, 5.338], [2.591, 0.856, 7.643], [2.823, 2.407, 11.864], [9.595, 8.329, 7.52], [6.825, 8.054, 5.781], [4.438, 6.846, 11.137], [2.78, 1.459, 6.142], [4.267, 1.654, 9.828], [8.992, 4.563, 5.536], [8.137, 5.966, 11.104], [10.44, 6.802, 5.546], [5.502, 1.595, 12.117], [10.389, 5.257, 6.018], [1.09, 9.472, 10.947], [3.793, 6.082, 8.155], [10.164, 8.854, 11.386], [9.415, 3.639, 9.655], [7.008, 0.99, 11.669], [3.939, 5.173, 5.042], [8.042, 10.459, 7.533], [7.034, 8.044, 7.41], [0.086, 0.824, 7.469], [4.993, 6.322, 7.112], [9.786, 8.22, 5.904], [7.77, 4.099, 6.526], [8.151, 8.819, 9.677], [9.235, 4.966, 8.745], [5.129, 0.298, 9.393], [6.305, 4.276, 5.868], [5.329, 0.082, 6.149], [9.229, 3.295, 11.235], [7.97, 1.132, 6.421], [10.423, 5.112, 7.653], [2.299, 8.415, 11.178], [7.383, 1.208, 13.613], [9.165, 7.861, 19.816], [6.464, 6.149, 25.024], [10.826, 3.079, 18.4], [1.562, 5.767, 16.176], [7.86, 2.16, 20.997], [5.289, -0.932, 21.49], [9.11, 0.843, 18.695], [9.226, 0.898, 23.262], [2.506, 7.894, 24.651], [5.092, -0.854, 23.552], [6.674, 0.272, 16.261], [10.34, 2.648, 23.551], [7.062, 4.242, 20.892], [6.504, 4.392, 23.068], [5.139, 8.51, 16.153], [10.56, 2.503, 21.449], [4.942, 5.905, 20.993], [8.906, 6.144, 25.077], [3.654, -0.855, 25.075], [3.977, 4.396, 23.263], [4.05, 8.888, 18.746], [1.213, 6.147, 25.023], [3.597, 3.703, 18.375], [6.464, 2.645, 25.026], [1.256, 7.894, 23.066], [3.654, 2.645, 25.079], [2.506, 4.395, 24.651], [8.905, -0.855, 25.075], [7.758, 7.894, 24.652], [7.586, 6.118, 21.338], [2.506, 0.893, 24.651], [1.253, 8.374, 18.818], [1.254, 4.396, 23.065], [10.366, -0.906, 21.508], [7.45, 8.026, 21.128], [1.042, 5.617, 18.963], [3.977, 0.897, 23.262], [9.228, 7.895, 23.262], [9.226, 4.396, 23.261], [5.769, 9.52, 17.794], [5.322, 2.686, 21.417], [10.559, 6.177, 21.448], [6.859, 5.133, 15.859], [8.905, 2.647, 25.078], [6.504, 0.887, 23.069], [4.643, 2.084, 18.227], [1.254, 0.886, 23.067], [3.463, 5.036, 19.859], [3.395, 6.369, 18.158], [7.757, 0.894, 24.653], [4.206, 8.082, 20.546], [0.951, 7.963, 20.818], [10.711, 4.435, 20.45], [2.114, 1.653, 21.157], [9.452, 0.818, 20.75], [5.091, 2.646, 23.555], [6.261, 0.925, 20.958], [3.654, 6.145, 25.076], [6.505, 7.893, 23.068], [3.504, 1.171, 19.812], [10.342, -0.854, 23.55], [7.757, 4.395, 24.653], [3.977, 7.895, 23.262], [1.214, 2.647, 25.021], [5.092, 6.147, 23.552], [6.464, -0.854, 25.024], [1.213, -0.854, 25.023], [7.702, 8.696, 17.384], [2.426, -0.336, 18.682], [3.915, 0.454, 17.35], [10.342, 6.146, 23.55], [9.47, 6.548, 14.427], [2.633, 6.773, 20.711], [3.529, 7.075, 14.246], [7.985, 0.391, 15.06], [6.085, 0.723, 18.956], [8.513, 9.305, 14.638], [10.048, 7.15, 17.189], [7.695, 5.862, 18.143], [4.006, 4.406, 14.86], [7.048, 4.087, 17.245], [2.265, 3.621, 20.704], [1.039, 0.656, 17.33], [1.716, 6.729, 17.608], [0.968, 0.738, 19.9], [8.592, 3.229, 17.126], [3.351, -0.625, 14.238], [5.813, 2.858, 16.704], [3.559, 8.496, 15.238], [6.227, 3.926, 19.016], [2.587, 9.335, 20.82], [8.599, 7.384, 18.158], [9.457, 1.313, 15.756], [10.127, 1.728, 17.532], [2.207, 8.362, 16.53], [6.306, 8.13, 19.523], [7.879, -0.424, 21.034], [8.872, 4.286, 20.04]]}, "run_times": ["melt and quench of 2 cells with the learned potential PET-MAD, 64 runs (171 atoms): 2,789 to 5,677 s each on 4 vCPUs (AMD EPYC, Intel Xeon).", "r²SCAN relaxation, 128 runs (171 atoms): 146 to 1,477 s each on 16 vCPUs (AMD EPYC, Intel Xeon).", "HSE06 single point, 4 runs (171 atoms): 483 to 1,180 s each on 16 vCPUs (AMD EPYC, Intel Xeon)."]}